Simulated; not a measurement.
{"material": "amorphous SiO₂/largely crystalline HfO₂ with an oxide layer of 75% Zr and 25% Ge", "family": "dipole layers between amorphous silica and largely crystalline hafnia", "design": {"dopant": "Zr", "codopant": "Ge", "share": 25}, "added_cations_1e14_per_cm2": {"Ge": 1.81, "Zr": 5.44}, "method": "Learned potentials made this structure. NEP89 quenched the two films, and PET-MAD relaxed them, and then, with every mass set to 25 u, melted the middle of the stack at 5000 K, held it at 3200 K for 4.5 ps, cooled it to 1400 K in 9 ps and then to 100 K, and relaxed it. r²SCAN at 500 eV (PAW, Γ point, dipole correction) then relaxed it for up to 12 steps, towards 0.12 eV/Å. Atoms tagged 0 stayed where the potentials put them, and those tagged 2 moved as one body. The undoped stacks' and crystalline oxides' values were calculated beforehand in the DFT code, with the same PAW files. A threshold shift is the vacuum step of a blank, which is the same stack with a layer of HfO₂, less this stack's.", "check_against_measurements": "This method missed its check: for six elements, differences between mean shifts were 0.32 V off, where 0.25 was allowed and predicting no change gives 0.44. That supports a large change's direction, and not its size. The other quantities are unchecked. No measured shift was compared for Ge. No measured shift was compared for Zr.", "limits": "There is no silicon channel, gate metal or fixed charge, and the layer was put at the interface by hand. The potentials have no explicit long-range electrostatics. PET-MAD's energies favour large dipoles more than r²SCAN's do, so it probably exaggerates differences between layers. The slab's free faces can set its gap. The melt's height is fixed by an assumed volume for each oxide, which the added thickness mostly repeats.", "note": "This is one small glass. Its step scatters from glass to glass by 0.6 to 1.2 V, depending on the layer, so only the mean of many is a prediction. A state's shares are as the DFT code divides it among the atoms, and another division would give other shares.", "zero_of_the_shifts": "The blank only adds HfO₂ to HfO₂, which should shift nothing, yet its vacuum step lies 0.26 ± 0.05 V from that of the stack with no layer, for an unknown cause. So the zero of these shifts is unsure by about that much, and those from the blank were mostly more negative than the measured ones. This layer's mean shift is negative from the blank and positive from the stack with no layer, so the calculation doesn't show which way it moves a threshold.", "threshold_shift_of_all_cells_V": {"mean": -0.097, "standard_error": 0.07, "cells": 127, "mean_from_the_stack_with_no_layer": 0.168}, "r2SCAN": {"vacuum_step_hafnia_less_silica_eV": -1.841, "slab_gap_eV": 4.536, "highest_filled_state_shares": {"O": 0.96, "Si": 0.0, "Hf": 0.04, "Ge": 0.0, "Zr": 0.0}, "lowest_empty_state_shares": {"O": 0.4, "Si": 0.0, "Hf": 0.57, "Ge": 0.02, "Zr": 0.0}, "threshold_shift_V": -0.065, "largest_force_left_eV_per_angstrom": 0.115, "dopants": {"Ge": {"effective_coordination_number": 4.42, "oxygen_bond_angstrom": 1.804, "share_of_its_oxygens_on_Si": 0.11, "share_of_its_oxygens_on_Hf": 0.78}, "Zr": {"effective_coordination_number": 4.28, "oxygen_bond_angstrom": 2.026, "share_of_its_oxygens_on_Si": 0.67, "share_of_its_oxygens_on_Hf": 0.14}}, "Si_O_Si_bridges": 39, "oxygens_on_one_Si": 18, "O_O_bonds": 0}, "structure_from_the_learned_potentials": {"cell_angstrom": [10.5, 10.5, 29.0], "elements": "O O O O O Si O Si O O O O Si O Si O Si O Si O O O O Si O Si Si Si O Si O O O Si O Si Si O Si Si O O Si O O Si O Si O O O O O O O Si Si O O O O Si O O O O O O Si O O Si O Hf O O O O Hf Hf O O Hf O O Hf O O Hf O Hf O O O O O Hf O Hf O O O O O O O Hf O O O Hf Hf Hf O O Hf O Hf Hf O O O Hf Hf Hf O O O O O O Hf Hf Hf O O Hf O O O O O O Hf O Ge O O O Zr Zr O O Zr O O O O O O O O Zr Ge Zr O O Zr", "tags": "000101110101011001100000000101101110000000101101110011000101111110111101122221211211221121212222121122221221211221121212221111222112111211111212111111111111111111111111", "positions_angstrom": [[1.98, 3.914, 7.826], [7.871, 2.614, 7.943], [5.545, 5.747, 6.447], [5.183, 8.085, 10.297], [4.013, 0.08, 5.867], [0.96, 2.504, 13.858], [1.231, 5.937, 12.702], [10.199, 8.542, 11.695], [9.98, 6.447, 5.066], [7.061, 2.762, 12.248], [4.756, 4.007, 8.215], [3.585, 1.127, 12.175], [0.583, 4.335, 8.555], [7.218, 9.654, 9.424], [3.73, 8.161, 11.038], [0.914, 9.46, 8.805], [7.845, 2.907, 6.328], [9.844, 2.422, 13.688], [2.111, 10.409, 9.401], [8.814, 4.104, 5.807], [8.344, 1.584, 5.493], [6.611, 7.559, 8.125], [1.002, 4.284, 5.412], [5.262, 9.753, 6.483], [1.362, 9.98, 6.291], [8.335, 0.04, 6.015], [10.143, 5.045, 5.906], [4.798, 1.241, 15.193], [5.351, 8.254, 5.86], [7.688, 5.481, 14.011], [7.112, 10.476, 11.832], [2.798, 0.661, 8.119], [0.947, 9.188, 12.493], [8.102, 10.394, 10.536], [1.586, 2.854, 12.385], [9.176, 7.733, 5.704], [5.084, 4.227, 6.646], [10.095, 8.07, 7.001], [2.203, 3.553, 6.237], [0.196, 9.522, 7.356], [6.27, 3.27, 6.078], [4.989, 9.603, 8.07], [2.544, 2.115, 11.331], [9.394, 0.018, 7.27], [8.571, 1.368, 10.106], [4.801, 3.416, 9.741], [2.123, 1.965, 5.932], [1.314, 6.211, 11.085], [4.011, 2.639, 15.324], [5.72, 4.446, 10.631], [6.756, 10.362, 6.355], [8.835, 9.25, 5.086], [0.191, 7.336, 10.752], [7.221, 7.21, 18.467], [10.26, 2.956, 8.728], [2.582, 0.539, 6.52], [6.294, 7.138, 6.577], [3.041, 9.445, 10.3], [7.734, 7.048, 5.896], [2.819, 6.834, 10.793], [5.468, 1.954, 10.057], [7.145, 4.129, 11.362], [8.292, 3.96, 10.22], [9.475, 9.64, 10.785], [1.666, 1.127, 10.378], [10.331, 5.324, 7.508], [3.331, 3.253, 10.454], [0.96, 5.032, 9.991], [8.754, 2.712, 9.278], [7.263, 4.145, 14.877], [3.7, 4.014, 5.829], [5.969, 8.725, 9.038], [7.329, 2.484, 18.28], [1.758, 7.381, 22.407], [5.255, 0.698, 23.934], [0.007, 1.011, 22.108], [5.254, 3.505, 23.872], [1.764, 7.687, 20.173], [8.758, 2.131, 22.402], [7.806, 3.878, 16.788], [5.519, 0.972, 16.634], [1.755, 0.698, 23.93], [3.458, 3.652, 19.673], [4.067, 10.375, 14.748], [5.259, 8.758, 23.88], [5.258, 7.382, 22.411], [9.047, 5.317, 17.271], [1.694, 10.21, 20.185], [3.508, 10.047, 23.506], [9.259, 5.739, 14.348], [0.009, 10.049, 23.504], [2.511, 8.096, 14.787], [3.507, 1.012, 22.114], [8.758, 5.946, 23.932], [5.253, 5.944, 23.934], [7.011, 8.79, 21.929], [1.684, 1.058, 18.597], [0.007, 6.264, 22.112], [3.006, 4.109, 16.19], [8.822, 7.597, 20.283], [1.756, 5.945, 23.927], [3.507, 6.265, 22.112], [1.754, 3.505, 23.867], [7.007, 6.266, 22.119], [5.372, 8.474, 16.443], [3.501, 3.535, 21.917], [0.005, 4.794, 23.496], [5.332, 7.654, 20.284], [0.007, 8.785, 21.926], [6.399, 4.744, 17.96], [10.401, 3.637, 19.862], [3.503, 4.795, 23.498], [5.256, 2.131, 22.405], [10.424, 2.395, 18.321], [5.142, 4.98, 20.127], [7.009, 10.048, 23.51], [5.384, 9.816, 19.117], [1.756, 2.13, 22.398], [7.147, 8.862, 19.783], [1.76, 8.756, 23.876], [8.756, 3.507, 23.871], [0.002, 3.536, 21.913], [8.797, 1.049, 18.465], [5.246, 6.327, 18.673], [0.031, 8.992, 19.805], [1.54, 5.723, 16.51], [7.005, 3.539, 21.919], [7.007, 1.016, 22.12], [8.759, 8.757, 23.884], [8.74, 10.15, 20.024], [0.037, 10.343, 18.208], [7.005, 4.796, 23.503], [6.773, 3.633, 19.818], [3.428, 9.089, 19.702], [8.74, 2.339, 20.296], [8.762, 0.699, 23.931], [1.838, 6.427, 18.381], [1.782, 2.392, 20.262], [5.142, 2.454, 20.181], [2.809, 2.738, 17.903], [3.607, 5.083, 18.081], [3.516, 8.789, 21.924], [5.995, 1.449, 14.086], [8.758, 7.384, 22.412], [3.972, 8.472, 12.637], [5.757, 9.934, 17.362], [7.498, 9.936, 17.842], [1.511, 4.893, 19.612], [10.399, 7.31, 18.427], [5.676, 1.309, 11.959], [2.422, 9.876, 13.636], [6.914, 6.868, 14.495], [4.039, 5.746, 15.32], [8.152, 1.635, 14.34], [8.751, 4.922, 19.782], [8.555, 2.025, 16.231], [3.541, 7.55, 18.354], [10.336, 7.898, 15.302], [7.455, 5.299, 12.421], [1.502, 1.03, 14.303], [1.412, 3.733, 14.888], [9.055, 8.038, 12.723], [4.402, 7.588, 14.818], [8.843, 6.389, 18.714], [8.579, 8.249, 14.565], [3.106, 10.298, 18.12], [8.308, 10.202, 14.609], [0.702, 6.233, 14.647]]}, "structure_after_r2SCAN": {"cell_angstrom": [10.5, 10.5, 29.0], "elements": "O O O O O Si O Si O O O O Si O Si O Si O Si O O O O Si O Si Si Si O Si O O O Si O Si Si O Si Si O O Si O O Si O Si O O O O O O O Si Si O O O O Si O O O O O O Si O O Si O Hf O O O O Hf Hf O O Hf O O Hf O O Hf O Hf O O O O O Hf O Hf O O O O O O O Hf O O O Hf Hf Hf O O Hf O Hf Hf O O O Hf Hf Hf O O O O O O Hf Hf Hf O O Hf O O O O O O Hf O Ge O O O Zr Zr O O Zr O O O O O O O O Zr Ge Zr O O Zr", "tags": "000101110101011001100000000101101110000000101101110011000101111110111101122221211211221121212222121122221221211221121212221111222112111211111212111111111111111111111111", "positions_angstrom": [[1.98, 3.914, 7.826], [7.871, 2.614, 7.943], [5.545, 5.747, 6.447], [5.167, 8.054, 10.274], [4.013, 0.08, 5.867], [0.812, 2.505, 13.722], [1.14, 6.016, 12.618], [10.142, 8.567, 11.507], [9.98, 6.447, 5.066], [6.992, 2.824, 12.195], [4.756, 4.007, 8.215], [3.536, 1.154, 12.106], [0.583, 4.335, 8.555], [7.147, 9.705, 9.436], [3.706, 8.161, 10.988], [0.914, 9.46, 8.805], [7.845, 2.907, 6.328], [9.713, 2.457, 13.474], [2.101, 10.416, 9.387], [8.814, 4.104, 5.807], [8.344, 1.584, 5.493], [6.611, 7.559, 8.125], [1.002, 4.284, 5.412], [5.262, 9.753, 6.483], [1.362, 9.98, 6.291], [8.335, 0.04, 6.015], [10.143, 5.045, 5.906], [4.585, 1.351, 15.01], [5.351, 8.254, 5.86], [7.539, 5.689, 13.858], [7.125, 10.554, 11.833], [2.798, 0.661, 8.119], [0.921, 9.162, 12.289], [8.073, 10.454, 10.5], [1.532, 2.89, 12.307], [9.176, 7.733, 5.704], [5.084, 4.227, 6.646], [10.095, 8.07, 7.001], [2.203, 3.553, 6.237], [0.196, 9.522, 7.356], [6.27, 3.27, 6.078], [4.989, 9.603, 8.07], [2.492, 2.137, 11.273], [9.394, 0.018, 7.27], [8.526, 1.438, 10.122], [4.766, 3.442, 9.721], [2.123, 1.965, 5.932], [1.259, 6.25, 11.008], [3.805, 2.747, 15.06], [5.664, 4.479, 10.611], [6.756, 10.362, 6.355], [8.835, 9.25, 5.086], [0.115, 7.33, 10.597], [6.887, 7.253, 18.196], [10.26, 2.956, 8.728], [2.582, 0.539, 6.52], [6.294, 7.138, 6.577], [3.062, 9.48, 10.282], [7.734, 7.048, 5.896], [2.766, 6.865, 10.72], [5.45, 1.984, 9.994], [7.11, 4.189, 11.3], [8.264, 4.018, 10.17], [9.463, 9.698, 10.61], [1.617, 1.132, 10.344], [10.331, 5.324, 7.508], [3.298, 3.265, 10.414], [0.953, 5.015, 9.984], [8.748, 2.756, 9.266], [7.071, 4.345, 14.659], [3.7, 4.014, 5.829], [5.955, 8.718, 9.03], [6.998, 2.55, 18.028], [1.392, 7.437, 22.12], [4.89, 0.754, 23.648], [-0.358, 1.068, 21.821], [4.889, 3.561, 23.586], [1.406, 7.744, 19.908], [8.393, 2.187, 22.115], [7.495, 3.948, 16.556], [5.177, 1.122, 16.508], [1.39, 0.754, 23.643], [3.108, 3.695, 19.418], [3.902, 10.446, 14.61], [4.893, 8.814, 23.594], [4.893, 7.438, 22.124], [8.768, 5.321, 17.106], [1.349, 10.266, 19.882], [3.143, 10.103, 23.219], [9.057, 6.084, 14.297], [-0.356, 10.105, 23.217], [2.348, 8.084, 14.61], [3.141, 1.069, 21.828], [8.392, 6.002, 23.645], [4.887, 6.001, 23.648], [6.646, 8.846, 21.643], [1.346, 1.098, 18.295], [-0.358, 6.321, 21.826], [2.759, 4.147, 15.987], [8.467, 7.65, 20.014], [1.39, 6.001, 23.641], [3.141, 6.321, 21.825], [1.388, 3.562, 23.58], [6.641, 6.322, 21.832], [5.062, 8.544, 16.31], [3.135, 3.591, 21.63], [-0.361, 4.85, 23.21], [4.97, 7.713, 19.988], [-0.359, 8.842, 21.64], [6.048, 4.8, 17.683], [10.035, 3.683, 19.574], [3.138, 4.851, 23.212], [4.89, 2.187, 22.119], [10.095, 2.447, 18.036], [4.81, 5.05, 19.859], [6.643, 10.104, 23.224], [5.02, 9.931, 18.935], [1.39, 2.186, 22.112], [6.796, 8.923, 19.5], [1.395, 8.812, 23.589], [8.39, 3.563, 23.584], [-0.363, 3.592, 21.627], [8.457, 1.11, 18.186], [4.891, 6.385, 18.38], [-0.322, 9.06, 19.52], [1.288, 5.828, 16.248], [6.64, 3.595, 21.633], [6.642, 1.072, 21.834], [8.393, 8.814, 23.597], [8.404, 10.19, 19.747], [-0.308, 10.391, 17.917], [6.64, 4.852, 23.216], [6.409, 3.706, 19.544], [3.082, 9.135, 19.428], [8.414, 2.372, 20.016], [8.396, 0.755, 23.645], [1.488, 6.482, 18.151], [1.426, 2.435, 19.974], [4.782, 2.512, 19.908], [2.511, 2.774, 17.638], [3.246, 5.136, 17.879], [3.15, 8.845, 21.638], [5.828, 1.525, 13.966], [8.393, 7.44, 22.125], [3.944, 8.448, 12.587], [5.358, 10.052, 17.177], [7.115, 10.019, 17.614], [1.137, 4.938, 19.35], [10.048, 7.368, 18.169], [5.609, 1.324, 11.862], [2.278, 9.888, 13.535], [6.666, 7.053, 14.263], [3.904, 5.801, 15.233], [7.994, 1.724, 14.092], [8.37, 4.979, 19.583], [8.272, 2.118, 16.0], [3.177, 7.608, 18.084], [10.227, 8.25, 15.108], [7.444, 5.426, 12.27], [1.304, 1.006, 14.161], [1.21, 3.667, 14.802], [8.982, 8.15, 12.552], [4.318, 7.588, 14.649], [8.496, 6.438, 18.499], [8.429, 8.395, 14.379], [2.794, 10.343, 17.826], [8.108, 10.31, 14.459], [0.601, 6.59, 14.494]]}, "run_times": ["melt and quench of 2 cells with the learned potential PET-MAD, 64 runs (168 atoms): 2,061 to 4,903 s each on 4 vCPUs (AMD EPYC, Intel Xeon).", "r²SCAN relaxation, 128 runs (168 atoms): 101 to 600 s each on 16 vCPUs (AMD EPYC, Intel Xeon).", "HSE06 single point, 4 runs (168 atoms): 434 to 776 s each on 16 vCPUs (AMD EPYC, Intel Xeon)."]}